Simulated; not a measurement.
{"formula": "Ba3Pd2As4", "space_group": "C2/m", "property": "orbital make-up of the electronic states", "method": {"name": "r²SCAN+rVV10, with Löwdin's projections of the states", "program": "our DFT code", "known_error": "In our tests on 61 crystals, our DFT code and VASP agreed within 0.05 eV on a centre and 1 point on a share nine times in ten, but another choice of orbitals often changes a share by 10 to 60% of itself, and typically moves a centre by 0.1 eV, or by 0.3 for an early metal's d and 0.7 for a metal's p."}, "notes": ["Our DFT code projects the states on free atoms' orbitals, made orthogonal by Löwdin's method, and our own script averages over energy, so counts and shares are approximate.", "A shell's centre is the mean energy of the middle 80% of its filled states, over all its element's atoms, and its marks are the means around their 10% and 90% points. Its count includes its share of the bonds, so a formally empty shell has one too.", "Energies are from the Fermi level, and states are counted down to −12 eV, or −17 for Ba 5p, As 4s and As 4p. A shell may have gaps between its marks, so its centre is a mean and needn't be a level. Weight in a distant band can pull a mark far out, and the centre too.", "Densities of states are of both spins, and are converged to about 5%, except beside narrow peaks and in dips. Those at the Fermi level are averaged over about 0.1 eV, so beside a steep edge they take in its tail.", "The rest of the states lies in shells that aren't named, such as most elements' outer s, or in no orbital, as between the atoms. Most metals' empty p shells aren't projected on, so their neighbours' counts and shares take in part of that weight.", "The empty d shell of Ba is projected on for the shares, and not for the counts.", "The d shell of Ba is wide enough to take in part of the neighbours' states, so its weight at the Fermi level can be too high.", "These states are calculated without spin–orbit coupling, which would split Ba 5p."], "structure": {"cell": {"a": 12.034, "b": 4.448, "c": 8.836, "beta": 96.34}, "sites": [["Ba", "2a", 0, 0, 0], ["Ba", "4i", 0.3363, 0, 0.3347], ["Pd", "4i", 0.3873, 0, 0.7187], ["As", "4i", 0.0546, 0, 0.3846], ["As", "4i", 0.2831, 0, 0.9422]], "relaxed_in": "r²SCAN+rVV10", "starting_structure": "a calculated one from the Alexandria database"}, "values": {"filled_shells": {"Ba 5p": {"electrons_per_atom": 6.0, "centre_eV": -13.33, "lower_mark_eV": -13.8, "upper_mark_eV": -12.4}, "Pd 4d": {"electrons_per_atom": 9.5, "centre_eV": -2.77, "lower_mark_eV": -4.1, "upper_mark_eV": -1.3}, "As 4s": {"electrons_per_atom": 1.7, "centre_eV": -10.73, "lower_mark_eV": -13.2, "upper_mark_eV": -6.4}, "As 4p": {"electrons_per_atom": 4.0, "centre_eV": -2.78, "lower_mark_eV": -6.2, "upper_mark_eV": -0.5}}, "states_at_the_fermi_level_per_eV_per_atom": 0.37, "mean_states_per_eV_per_atom_in_ranges_from_the_fermi_level": {"−1.5 to 0 eV": 0.61, "−0.3 to 0 eV": 0.6, "0 to 0.3 eV": 0.25, "0 to 1.5 eV": 0.26}, "shares_at_the_fermi_level_percent": {"As 4p": 53, "Ba 5d": 20, "Pd 4d": 20, "As 4s": 2, "the rest": 5}, "states_at_the_fermi_level_per_eV_per_atom_of_its_element": {"Ba 5d": 0.22, "Pd 4d": 0.32, "As 4s": 0.017, "As 4p": 0.44}}, "ground_state": {"method": "r²SCAN+rVV10", "program": "our DFT code", "energy_above_hull_meV_per_atom": 0, "magnetic_order": "none"}, "notes_on_the_results": {"notes": ["Within 1.5 eV of the Fermi level the density of states, per eV and atom and averaged over about 0.1 eV, is highest (0.74) at −1.40 eV. Within 1.5 eV of the Fermi level it is lowest (0.097) at +0.55 eV."]}, "run_times": {"this_property": ["Our DFT code, r²SCAN+rVV10 single point with density of states, 2 runs (9 atoms, 324 k-points, 2,048-point k-mesh for the density of states): 56 to 83 s each on 16 vCPUs (AMD EPYC).", "Of these, the runs added for the analysis of the shells (methods run: r²SCAN+rVV10) used 22 vCPU-minutes.", "Of these, the runs added for the analysis of the Fermi level (methods run: r²SCAN+rVV10) used 15 vCPU-minutes.", "A calculation may also rest on runs that weren't added for it."]}}